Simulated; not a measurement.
{"formula": "Sc2MgCo5B2", "space_group": "P4/mbm", "property": "magnetic ground state among collinear orders", "method": {"name": "r²SCAN", "program": "dft", "known_error": "On metals of V to Ni other than oxides and halides in our tests, it told rightly whether a magnet has a net moment or is an antiferromagnet in 82 of 96, made strong magnets' net moments 14% too large on average, and gave moments to 13 of 22 that have no magnetic order. Its competing phases and elements may have used any of our builds. Put on one zero, their energies agreed within 0.13 meV per atom in nine of ten, but about one magnetic run in fifty ended in another state."}, "notes": ["The moments are spins alone, and a site's is that within a sphere whose radius is about 0.4 of its atom's shortest bond.", "A label such as Co1 counts that element's sites, in the structure's order.", "Moments that are too large can reverse the polarisation's sign, as they do in iron.", "r²SCAN puts the magnetic metals Cr, Fe and Co too low in energy beside many of their compounds, so one that has been made can seem unstable, most of all where that element is among its competing phases.", "In our tests r²SCAN made most magnetic metals' net moments too large, a few by over half. A weak moment can be several times too large, and even a large one may not be real."], "caution": "Some of these results are doubtful; see the notes after them.", "values": {"magnetic_order": "ferrimagnetic", "kind_of_order_is_decided_in_this_method": false, "net_moment_μB_per_formula_unit": 0.24, "magnetisation_T": 0.024, "site_moments_μB": {"Co1": 0.52, "Co2": [0.46, -0.56]}, "spin_polarisation_at_fermi_level_percent": -6, "list_of_orders": [{"order": "the ground state's order (spins opposed in half of the Co1–Co2 pairs at 2.47 Å and none of the Co1–Co1 pairs at 6.27 Å)", "energy_meV_per_magnetic_atom": -5.2}, {"order": "spins opposed in all of the Co1–Co2 pairs at 2.47 Å and none of the Co1–Co1 pairs at 6.27 Å (0.3 to 0.6 μB on Co)", "energy_meV_per_magnetic_atom": -5.0}, {"order": "spins opposed in half of the Co1–Co2 pairs at 2.47 Å and all of the Co1–Co1 pairs at 6.27 Å", "energy_meV_per_magnetic_atom": -4.6}, {"order": "parallel spins (0.2 μB on Co)", "energy_meV_per_magnetic_atom": 0}]}, "structure": {"cell": {"a": 8.867, "c": 2.939}, "sites": [["Sc", "4g", 0.1765, 0.6765, 0], ["Mg", "2a", 0, 0, 0], ["Co", "2c", 0, 0.5, 0.5], ["Co", "8j", 0.0698, 0.2296, 0.5], ["B", "4g", 0.3799, 0.8799, 0]], "relaxed_in": "r²SCAN", "starting_structure": "a calculated one from the Alexandria database"}, "ground_state": {"method": "r²SCAN", "program": "dft", "energy_above_hull_meV_per_atom": 56}, "notes_on_the_results": {"notes": ["Another order lies about as low in the rougher runs, and the net moment is small, so the kind of order isn't decided.", "By their coarse meshes of k-points, the list's energies can be several meV off.", "The polarisation is averaged over about 0.1 eV, and is negative since it favours the minority spin.", "Spins are opposed in half of the Co1–Co2 pairs at 2.48 Å and in all of the Co2–Co2 pairs at 2.52 Å.", "This is the lowest state found from 78 collinear starts. The list's distances and energies, per Co, are from rougher runs with fewer k-points, on the structure relaxed from parallel spins. With the two compared states relaxed and with the full k-points, this state lies 6.9 meV per Co below parallel spins. The list leaves out further states, from −4.5 up."]}}